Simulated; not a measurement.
{"material": "amorphous SiO₂/largely crystalline HfO₂ with an oxide layer of 50% La and 50% Sm", "family": "dipole layers between amorphous silica and largely crystalline hafnia", "design": {"dopant": "La", "codopant": "Sm", "share": 50}, "added_cations_1e14_per_cm2": {"La": 3.63, "Sm": 3.63}, "method": "Learned potentials made this structure. NEP89 quenched the two films, and PET-MAD relaxed them, and then, with every mass set to 25 u, melted the middle of the stack at 5000 K, held it at 3200 K for 4.5 ps, cooled it to 1400 K in 9 ps and then to 100 K, and relaxed it. r²SCAN in our DFT code at 500 eV (PAW, Γ point, dipole correction) then relaxed it for up to 12 steps, towards 0.12 eV/Å. Atoms tagged 0 stayed where the potentials put them, and those tagged 2 moved as one body. The undoped stacks' and crystalline oxides' values were calculated beforehand in our DFT code, with the same PAW files. A threshold shift is the vacuum step of a blank, which is the same stack with a layer of HfO₂, less this stack's. The learned potential is poor for open 4f shells, so it melted Y in place of Sm, and only the DFT relaxation tells the two apart. There Sm is trivalent, with its 4f electrons held in the core, so their levels are left out of the gap.", "check_against_measurements": "This method missed its check: for six elements, differences between mean shifts were 0.32 V off, where 0.25 was allowed and predicting no change gives 0.44. That supports a large change's direction, and not its size. The other quantities are unchecked. No measured shift was compared for Sm.", "limits": "There is no silicon channel, gate metal or fixed charge, and the layer was put at the interface by hand. The potentials have no explicit long-range electrostatics. PET-MAD's energies favour large dipoles more than r²SCAN's do, so it probably exaggerates differences between layers. The slab's free faces can set its gap. The melt's height is fixed by an assumed volume for each oxide, which the added thickness mostly repeats.", "note": "This is one small glass. Its step scatters from glass to glass by 0.6 to 1.2 V, depending on the layer, so only the mean of many is a prediction. A state's shares are as our DFT code divides it among the atoms, and another division would give other shares.", "caution": "Some of these results are doubtful; see the notes after them.", "zero_of_the_shifts": "The blank only adds HfO₂ to HfO₂, which should shift nothing, yet its vacuum step lies 0.26 ± 0.05 V from that of the stack with no layer, for an unknown cause. So the zero of these shifts is unsure by about that much, and those from the blank were mostly more negative than the measured ones.", "threshold_shift_of_all_cells_V": {"mean": -0.546, "standard_error": 0.072, "cells": 128, "mean_from_the_stack_with_no_layer": -0.282}, "r2SCAN": {"vacuum_step_hafnia_less_silica_eV": -1.147, "slab_gap_eV": 4.118, "highest_filled_state_shares": {"O": 0.94, "Si": 0.0, "Hf": 0.06, "La": 0.0, "Sm": 0.0}, "lowest_empty_state_shares": {"O": 0.41, "Si": 0.0, "Hf": 0.58, "La": 0.0, "Sm": 0.0}, "threshold_shift_V": -0.148, "largest_force_left_eV_per_angstrom": 1.418, "dopants": {"La": {"effective_coordination_number": 5.88, "oxygen_bond_angstrom": 2.484, "share_of_its_oxygens_on_Si": 0.57, "share_of_its_oxygens_on_Hf": 0.43}, "Sm": {"effective_coordination_number": 5.82, "oxygen_bond_angstrom": 2.354, "share_of_its_oxygens_on_Si": 0.61, "share_of_its_oxygens_on_Hf": 0.44}}, "Si_O_Si_bridges": 40, "oxygens_on_one_Si": 16, "O_O_bonds": 0}, "structure_from_the_learned_potentials": {"cell_angstrom": [10.5, 10.5, 29.0], "elements": "O O Si O O O O Si O O O Si O O O Si O Si Si O O O O O O O Si O Si Si O O O Si O O Si O Si O Si O O O O Si O O Si O Si O O O O Si O O Si O O Si Si O O Si Si O Si Si O O O O Hf O O O O O O O O O Hf Hf O Hf Hf O O Hf O Hf O O O Hf O Hf Hf O O O O O O Hf Hf O O O Hf Hf O O Hf O Hf O O Hf O O O Hf O O O O Hf Hf O Hf O O O Hf O O O O Hf Hf O O O La O Sm La O Sm O Sm O O O O O La Sm O La", "tags": "10001001100001100100101100100110101011111001100111110011100001001111001122121112221222121112211211212121222122111212121122221221111222112111212111111111111111111111", "positions_angstrom": [[6.477, 9.106, 9.699], [10.329, 9.98, 5.267], [3.38, 1.358, 5.97], [6.757, 5.049, 8.164], [0.542, 9.287, 9.872], [6.169, 8.656, 5.467], [4.841, 9.188, 7.649], [4.097, 9.857, 12.022], [7.01, 7.303, 12.249], [3.032, 5.545, 5.042], [8.821, 7.913, 5.343], [7.364, 7.682, 6.01], [7.902, 3.769, 6.195], [8.436, 7.552, 10.052], [3.316, 2.103, 10.227], [0.332, 0.782, 6.086], [10.494, 8.426, 7.375], [4.258, 2.066, 8.92], [10.331, 9.633, 8.465], [9.469, 2.91, 8.191], [9.034, 4.083, 10.642], [4.723, 3.605, 8.791], [5.607, 5.706, 10.416], [5.38, 0.904, 9.123], [10.488, 4.592, 6.487], [1.016, 7.548, 5.076], [10.169, 3.531, 9.567], [3.54, 8.05, 5.704], [9.413, 3.357, 6.631], [6.078, 5.979, 11.94], [4.259, 3.628, 12.385], [0.295, 0.471, 7.689], [0.468, 2.581, 10.644], [10.304, 8.426, 5.745], [5.13, 9.224, 13.13], [1.853, 0.997, 5.65], [9.663, 2.604, 14.773], [9.726, 6.958, 12.181], [3.645, 2.286, 11.796], [1.449, 7.323, 13.687], [0.796, 2.851, 12.238], [9.912, 2.078, 5.763], [6.963, 6.157, 5.707], [6.684, 3.307, 10.221], [0.747, 4.626, 8.969], [3.625, 4.202, 5.808], [1.872, 6.428, 7.208], [8.389, 1.632, 15.072], [7.801, 8.572, 8.976], [4.148, 9.477, 10.419], [5.928, 4.461, 9.397], [8.823, 9.306, 12.163], [3.558, 1.579, 7.577], [3.666, 2.724, 5.119], [2.194, 2.04, 12.544], [5.138, 9.795, 9.152], [4.545, 0.972, 12.245], [4.324, 0.111, 5.503], [2.386, 6.914, 5.724], [5.187, 4.408, 6.176], [7.48, 7.823, 7.61], [8.684, 8.392, 16.351], [4.714, 9.126, 6.048], [2.556, 3.998, 7.032], [7.789, 10.018, 19.228], [7.711, 3.53, 11.428], [8.467, 7.8, 11.655], [10.23, 2.166, 13.254], [6.7, 4.818, 6.553], [1.29, 4.928, 7.443], [7.597, 2.31, 12.443], [8.732, 9.849, 8.71], [6.44, 5.702, 23.894], [1.189, 8.456, 22.133], [2.897, 0.055, 18.537], [1.181, 5.728, 21.942], [1.972, 9.663, 15.277], [4.949, 5.39, 19.21], [9.913, 7.576, 15.624], [4.693, 8.458, 22.121], [4.692, 0.482, 21.936], [6.44, 0.452, 23.889], [10.002, 9.386, 20.174], [2.937, 5.703, 23.887], [9.942, 9.576, 22.431], [8.188, 1.738, 23.526], [1.704, 8.825, 17.922], [8.188, 6.987, 23.523], [1.073, 2.419, 20.028], [2.995, 9.453, 20.248], [9.681, 1.671, 20.163], [4.689, 1.74, 23.52], [4.688, 3.206, 22.131], [4.538, 3.264, 19.47], [9.191, 9.875, 16.817], [9.939, 8.14, 23.958], [3.96, 3.706, 17.592], [7.583, 1.996, 20.084], [6.437, 8.143, 23.945], [1.258, 8.335, 19.767], [4.689, 6.992, 23.515], [2.584, 6.868, 20.118], [6.437, 2.893, 23.955], [5.756, 5.545, 15.823], [1.185, 3.203, 22.13], [9.936, 5.698, 23.894], [8.195, 8.452, 22.133], [4.657, 7.162, 20.043], [9.934, 4.322, 22.423], [9.936, 2.891, 23.951], [5.776, 1.551, 19.157], [1.325, 5.346, 15.315], [8.324, 8.092, 19.646], [2.936, 4.324, 22.423], [10.346, 6.897, 19.5], [2.943, 8.142, 23.944], [1.676, 7.836, 15.685], [9.943, 0.45, 23.902], [1.234, 5.356, 19.541], [6.494, 3.646, 20.347], [2.937, 2.892, 23.95], [2.942, 9.575, 22.419], [8.195, 0.477, 21.945], [4.69, 5.727, 21.938], [10.323, 4.182, 20.388], [1.188, 1.739, 23.522], [2.944, 0.451, 23.887], [2.752, 4.117, 20.351], [8.193, 1.848, 18.143], [6.502, 7.895, 20.356], [4.318, 5.848, 17.288], [6.439, 4.324, 22.425], [8.186, 3.199, 22.131], [1.186, 6.989, 23.522], [2.248, 5.734, 17.652], [3.216, 3.418, 15.06], [8.187, 5.727, 21.941], [9.576, 0.39, 18.515], [1.029, 4.408, 12.642], [4.621, 7.671, 18.134], [1.185, 0.48, 21.941], [1.073, 3.556, 18.381], [6.446, 9.575, 22.42], [1.895, 3.896, 16.556], [1.042, 0.846, 18.53], [8.941, 4.091, 14.645], [5.738, 1.368, 14.977], [7.301, 0.243, 13.429], [3.576, 7.055, 15.562], [5.508, 7.531, 14.659], [6.453, 0.452, 17.204], [7.119, 4.774, 12.375], [2.928, 5.108, 13.665], [2.583, 9.741, 12.484], [0.715, 8.799, 11.988], [8.172, 7.66, 17.725], [3.082, 1.74, 19.661], [4.91, 6.146, 13.029], [4.094, 0.322, 17.013], [7.359, 8.681, 15.372], [3.281, 0.932, 14.802], [10.177, 5.851, 13.998], [0.455, 2.619, 15.759], [6.496, 3.544, 14.63]]}, "structure_after_r2SCAN": {"cell_angstrom": [10.5, 10.5, 29.0], "elements": "O O Si O O O O Si O O O Si O O O Si O Si Si O O O O O O O Si O Si Si O O O Si O O Si O Si O Si O O O O Si O O Si O Si O O O O Si O O Si O O Si Si O O Si Si O Si Si O O O O Hf O O O O O O O O O Hf Hf O Hf Hf O O Hf O Hf O O O Hf O Hf Hf O O O O O O Hf Hf O O O Hf Hf O O Hf O Hf O O Hf O O O Hf O O O O Hf Hf O Hf O O O Hf O O O O Hf Hf O O O La O Sm La O Sm O Sm O O O O O La Sm O La", "tags": "10001001100001100100101100100110101011111001100111110011100001001111001122121112221222121112211211212121222122111212121122221221111222112111212111111111111111111111", "positions_angstrom": [[6.514, 9.121, 9.724], [10.329, 9.98, 5.267], [3.38, 1.358, 5.97], [6.757, 5.049, 8.164], [0.599, 9.256, 9.811], [6.169, 8.656, 5.467], [4.841, 9.188, 7.649], [4.135, 9.604, 11.888], [7.154, 7.157, 12.155], [3.032, 5.545, 5.042], [8.821, 7.913, 5.343], [7.364, 7.682, 6.01], [7.902, 3.769, 6.195], [8.457, 7.428, 9.896], [3.381, 2.053, 10.205], [0.332, 0.782, 6.086], [10.494, 8.426, 7.375], [4.301, 2.047, 8.896], [10.331, 9.633, 8.465], [9.469, 2.91, 8.191], [9.197, 3.839, 10.728], [4.723, 3.605, 8.791], [5.667, 5.603, 10.449], [5.405, 0.863, 9.107], [10.488, 4.592, 6.487], [1.016, 7.548, 5.076], [10.271, 3.415, 9.536], [3.54, 8.05, 5.704], [9.413, 3.357, 6.631], [6.18, 5.867, 11.971], [4.516, 3.302, 12.399], [0.295, 0.471, 7.689], [0.653, 2.313, 10.368], [10.304, 8.426, 5.745], [5.103, 8.939, 13.004], [1.853, 0.997, 5.65], [9.663, 1.854, 14.316], [9.817, 6.631, 11.883], [3.81, 2.039, 11.758], [1.632, 6.776, 13.341], [0.926, 2.42, 11.99], [9.912, 2.078, 5.763], [6.963, 6.157, 5.707], [6.808, 3.238, 10.072], [0.782, 4.592, 8.971], [3.625, 4.202, 5.808], [1.872, 6.428, 7.208], [8.541, 0.734, 14.617], [7.82, 8.558, 8.968], [4.108, 9.292, 10.286], [5.966, 4.415, 9.387], [8.988, 9.027, 12.045], [3.558, 1.579, 7.577], [3.666, 2.724, 5.119], [2.359, 1.754, 12.471], [5.155, 9.754, 9.132], [4.714, 0.69, 12.025], [4.324, 0.111, 5.503], [2.386, 6.914, 5.724], [5.187, 4.408, 6.176], [7.48, 7.823, 7.61], [8.869, 7.756, 15.98], [4.714, 9.126, 6.048], [2.556, 3.998, 7.032], [8.395, 9.113, 18.882], [7.761, 3.349, 11.35], [8.585, 7.552, 11.495], [10.253, 1.614, 12.766], [6.7, 4.818, 6.553], [1.29, 4.928, 7.443], [7.542, 2.057, 12.24], [8.739, 9.847, 8.735], [6.988, 4.573, 23.466], [1.738, 7.327, 21.705], [3.554, -1.156, 18.034], [1.73, 4.599, 21.514], [2.238, 9.006, 15.068], [5.358, 4.435, 18.839], [9.969, 7.028, 15.032], [5.242, 7.328, 21.693], [5.241, -0.647, 21.508], [6.989, -0.678, 23.461], [10.54, 8.294, 19.802], [3.486, 4.574, 23.459], [10.491, 8.446, 22.002], [8.737, 0.61, 23.098], [2.092, 7.661, 17.462], [8.737, 5.858, 23.095], [1.76, 1.267, 19.594], [3.604, 8.284, 19.762], [10.338, 0.561, 19.83], [5.238, 0.611, 23.092], [5.237, 2.077, 21.703], [5.24, 2.226, 18.97], [9.566, 9.157, 16.397], [10.488, 7.011, 23.53], [5.355, 2.653, 17.031], [8.212, 0.95, 19.709], [6.986, 7.014, 23.517], [1.74, 7.238, 19.347], [5.238, 5.863, 23.087], [3.076, 5.786, 19.755], [6.986, 1.764, 23.526], [5.962, 5.116, 15.412], [1.734, 2.074, 21.702], [10.485, 4.569, 23.466], [8.744, 7.323, 21.705], [5.097, 6.237, 19.584], [10.483, 3.193, 21.995], [10.485, 1.762, 23.523], [6.435, 0.508, 18.786], [1.096, 4.892, 15.184], [8.789, 7.181, 19.247], [3.485, 3.195, 21.995], [10.88, 5.793, 19.083], [3.492, 7.013, 23.516], [1.67, 7.18, 15.386], [10.492, -0.679, 23.474], [1.742, 4.238, 19.244], [7.072, 2.628, 19.922], [3.486, 1.763, 23.522], [3.491, 8.446, 21.991], [8.744, -0.652, 21.517], [5.239, 4.598, 21.51], [10.849, 3.04, 19.98], [1.736, 0.61, 23.094], [3.493, -0.678, 23.459], [3.308, 2.918, 19.902], [8.883, 0.992, 17.825], [6.953, 7.045, 19.91], [4.643, 4.735, 16.94], [6.988, 3.195, 21.997], [8.735, 2.07, 21.702], [1.735, 5.86, 23.094], [2.691, 4.481, 17.428], [3.344, 3.049, 15.051], [8.736, 4.598, 21.513], [10.167, -0.579, 18.169], [1.076, 3.958, 12.46], [4.997, 6.674, 17.64], [1.734, -0.648, 21.513], [1.554, 2.336, 17.969], [6.995, 8.446, 21.992], [1.675, 3.209, 16.062], [1.676, -0.391, 18.206], [8.919, 3.321, 14.394], [5.82, 0.857, 14.66], [7.154, -0.143, 12.875], [3.418, 6.136, 15.375], [5.269, 7.408, 14.993], [7.093, -0.077, 16.603], [7.236, 4.612, 12.32], [3.032, 4.882, 13.507], [2.66, 9.634, 12.468], [0.822, 8.508, 11.901], [8.644, 6.844, 17.318], [3.785, 0.631, 18.94], [4.985, 6.052, 12.987], [4.714, -1.074, 16.415], [7.432, 8.197, 15.307], [3.456, 0.322, 14.649], [10.017, 5.198, 13.596], [0.496, 1.828, 15.239], [6.362, 3.097, 14.468]]}, "notes_on_the_results": {"known_limit": "Where our DFT code holds a lanthanide's 4f shell in the core, it uses pslibrary's PAW files with an added f projector. That projector was set by agreement with VASP, so a repeat in VASP isn't wholly independent. "}, "run_times": ["melt and quench of 2 cells with the learned potential PET-MAD, 64 runs (164 atoms): 2,513 to 6,662 s each on 4 vCPUs (AMD EPYC, Intel Xeon).", "r²SCAN relaxation in our DFT code, 128 runs (164 atoms): 166 to 1,082 s each on 16 vCPUs (AMD EPYC, Intel Xeon).", "HSE06 single point in our DFT code, 4 runs (164 atoms): 564 to 1,004 s each on 16 vCPUs (AMD EPYC, Intel Xeon)."]}